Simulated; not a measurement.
{"formula": "PbBiFeTiO6", "space_group": "Imm2", "property": "relaxed structure and formation energy", "method": {"name": "r²SCAN+U (U = 2.5 eV on Fe and 1.4 eV on Ti)", "program": "dft", "known_error": "On oxides and halides with a U in our tests, it missed measured formation enthalpies by 0.03 eV per atom and volumes by 1% on average. Its competing phases and elements may have used any of our builds. Put on one zero, their energies agreed within 0.13 meV per atom in nine of ten, but about one magnetic run in fifty ended in another state."}, "notes": ["A learned potential took the relaxation's first steps, and DFT finished it. No distortion of lower symmetry was looked for, except any that an order of spins or orbitals brings, so the crystal may be unstable against one.", "The values with spin–orbit coupling rest on a further run, with no atom moved and the spins started along c. All the others leave it out. In our tests on four compounds of Pb, formation energies lay 0.12 eV per atom below measured enthalpies on average without the coupling, and 0.03 below with it.", "The hull is built from a list of measured and predicted phases of these elements, in the same method. Most of those were relaxed by a learned potential and then loosely by DFT, which in a few left the potential's cell as it was.", "The energies of the metals with a U, and of O₂, F₂ and Cl₂, each have a shift that is fitted to measured formation enthalpies.", "A label such as O1 counts that element's sites, in the structure's order.", "Our list of phases has no other structure of this formula, so none was compared.", "The relaxed crystal is itself among the listed phases, one from the Materials Project.", "Its gap is called direct or indirect in the zone of the magnetic cell, which is twice as large as the crystal's primitive cell and folds its bands.", "In our tests on oxides, the gap in r²SCAN with a U missed measured ones by 0.5 eV on average, and was about as often too wide as too narrow.", "With spin–orbit coupling a gap in r²SCAN+U is usually too narrow, so it needn't be nearer the real one than the gap without.", "r²SCAN+U can choose the wrong magnetic order, or give one to a crystal that really has none."], "values": {"formation_energy_eV_per_atom": -2.027, "energy_above_hull_meV_per_atom": 19, "band_gap_eV": 2.15, "gap_is_direct": false, "least_direct_gap_eV": 2.65, "density_g_per_cm3": 7.65, "volume_Å3_per_atom": 13.36, "magnetic_order": "antiferromagnetic", "kind_of_order_is_decided_in_this_method": true, "net_moment_μB_per_formula_unit": 0.0, "formation_energy_with_spin_orbit_eV_per_atom": -1.948, "band_gap_with_spin_orbit_eV": 1.96, "dimensions_of_bonding": 3, "is_polar": true, "nearest_neighbours_Å": {"Ti–O": 1.74, "Fe–O": 1.83, "Bi–O": 2.27, "Pb–O": 2.51}, "neighbours": {"Pb": "8 O (4 at 2.51, 2 at 2.75 and 2 at 2.80 Å)", "Bi": "8 O (4 at 2.27, 2 at 2.82 and 2 at 2.90 Å)", "Fe": "5 O (1 at 1.83 and 4 at 2.01 Å) [FeO₅ square pyramid]", "Ti": "5 O (1 at 1.74 and 4 at 1.97 Å) [TiO₅ square pyramid; 1 more O at 2.61 Å]", "O1": "1 Fe at 1.83 Å, 2 Pb at 2.75 Å and 2 Bi at 2.82 Å", "O2": "1 Ti at 1.74 Å, 2 Pb at 2.80 Å and 2 Bi at 2.90 Å", "O3": "1 Ti at 1.97 Å, 1 Fe at 2.01 Å (Ti–O–Fe 147°), 1 Bi at 2.27 Å and 1 Pb at 2.51 Å"}, "shortest_distances_of_other_pairs_Å": {"Bi–Ti": 3.23, "Bi–Fe": 3.32, "Pb–Ti": 3.41, "Pb–Fe": 3.5, "Fe–Ti": 3.82, "Pb–Bi": 3.83}, "lowest_mixture_of_other_formulas": [{"formula": "PbTiO3", "space_group": "P4mm", "share_of_atoms": 0.458, "formation_energy_eV_per_atom": -2.552, "structure_is_from": "the Materials Project"}, {"formula": "Bi12TiO20", "space_group": "I23", "share_of_atoms": 0.275, "formation_energy_eV_per_atom": -1.561, "structure_is_from": "the Materials Project"}, {"formula": "Fe2O3", "space_group": "R-3c", "share_of_atoms": 0.25, "formation_energy_eV_per_atom": -1.703, "structure_is_from": "the Materials Project"}, {"formula": "PbO", "space_group": "P4/nmm", "share_of_atoms": 0.017, "formation_energy_eV_per_atom": -1.322, "structure_is_from": "the Materials Project"}], "energy_above_that_mixture_meV_per_atom": 19}, "structure": {"cell": {"a": 5.389, "b": 5.4, "c": 9.185}, "sites": [["Pb", "2a", 0, 0, 0], ["Bi", "2a", 0, 0, 0.4675], ["Fe", "2b", 0, 0.5, 0.2565], ["Ti", "2b", 0, 0.5, 0.774], ["O", "2b", 0, 0.5, 0.0576], ["O", "2b", 0, 0.5, 0.5841], ["O", "8e", 0.2444, 0.2447, 0.327]], "relaxed_in": "r²SCAN+U (U = 2.5 eV on Fe and 1.4 eV on Ti)", "before_relaxation": {"source": "a calculated one from the Materials Project", "space_group": "Imm2", "cell": {"a": 5.416, "b": 5.442, "c": 9.365}, "sites": [["Pb", "2a", 0, 0, 0], ["Bi", "2a", 0, 0, 0.4654], ["Fe", "2b", 0, 0.5, 0.258], ["Ti", "2b", 0, 0.5, 0.7721], ["O", "2b", 0, 0.5, 0.0608], ["O", "2b", 0, 0.5, 0.5844], ["O", "8e", 0.2456, 0.2445, 0.3259]]}}, "notes_on_the_results": {"notes": ["Through its 8 O, Pb shares faces with 4 Bi, edges with 2 Fe and 2 Ti, and corners with 4 Pb, 2 Fe and 2 Ti. Through its 8 O, Bi shares faces with 4 Pb, edges with 2 Fe and 2 Ti, and corners with 4 Bi, 2 Fe and 2 Ti. Through its 5 O, Fe shares edges with 2 Pb and 2 Bi, and corners with 2 Pb, 2 Bi and 4 Ti. Through its 5 O, Ti shares edges with 2 Pb and 2 Bi, and corners with 2 Pb, 2 Bi and 4 Fe.", "The formation energy is relative to fcc Pb, rhombohedral Bi, Fe's fitted energy, Ti's fitted energy and O₂'s fitted energy.", "Occupations of the d shells' natural orbitals, out of 1 for each spin, with U = 2.5 eV on Fe and 1.4 eV on Ti: Fe, majority 1.00 × 3, 0.99 × 2 and minority 0.24, 0.22, 0.17, 0.16, 0.06; Ti, majority 0.29, 0.28, 0.22, 0.21, 0.13 and minority 0.29, 0.26, 0.20 × 2, 0.13."]}, "run_times": {"relaxation_and_ground_state": ["r²SCAN+U single point, 4 runs (spin-polarised): from 7 s (10 atoms, 72 k-points) to 78 s (20 atoms, 150 k-points) on 4 vCPUs, summing to 2.0 min.", "r²SCAN+U relaxation (10 atoms, 72 k-points, spin-polarised, 8 steps): 19 s on 4 vCPUs (AMD EPYC).", "r²SCAN+U single point, 5 runs (light settings): from 10 s (10 atoms, 72 k-points) to 24 s (20 atoms, 36 k-points, spin-polarised) on 4 vCPUs (Intel Xeon), summing to 79 s.", "r²SCAN+U single point, 3 runs (20 atoms, spin-polarised, light settings): from 7 s (54 k-points) to 17 s (64 k-points) on 16 vCPUs, summing to 41 s.", "r²SCAN+U single point with band energies (20 atoms, 150 k-points, bands at 71 k-points, spin-polarised): 4 s on one H100 GPU.", "r²SCAN+U single point with band energies, 2 runs (20 atoms, spin-polarised): 27 s (24 k-points, bands at 14 k-points) and 63 s (150 k-points, bands at 8 k-points) on 4 vCPUs (Intel Xeon).", "r²SCAN+U+SOC single point with band energies (20 atoms, 24 k-points, bands at 14 k-points): 4.8 min on 4 vCPUs (Intel Xeon 6975P-C).", "r²SCAN+U+SOC single point with band energies (20 atoms, 24 k-points, with a search for the band edges over many further k-points): 4.5 min on 16 vCPUs (AMD EPYC).", "Together these used 2.0 vCPU-hours and 4 s of an H100."]}}